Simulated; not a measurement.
{"formula": "Zr2TiNi4Sb4", "space_group": "Pm", "property": "magnetic ground state among collinear orders", "method": {"name": "r²SCAN", "program": "dft", "known_error": "On metals with no moment on V to Ni or in an f shell in our tests, it told rightly whether a magnet has a net moment or is an antiferromagnet in 4 of 7, gave moments to 7 of 18 that have no magnetic order, and made weak magnets' moments several times too large. Its competing phases and elements may have used any of our builds. Put on one zero, their energies agreed within 0.13 meV per atom in nine of ten, but about one magnetic run in fifty ended in another state."}, "notes": ["The moments are spins alone, and a site's is that within a sphere whose radius is about 0.4 of its atom's shortest bond.", "A label such as Zr1 counts that element's sites, in the structure's order.", "The values with spin–orbit coupling rest on a further run, with no atom moved and the spins started along c. All the others leave it out."], "caution": "Some of these results are doubtful; see the notes after them.", "structure": {"cell": {"a": 6.664, "b": 4.106, "c": 7.356, "beta": 93.27}, "sites": [["Zr", "1a", 0, 0, 0], ["Zr", "1b", 0.0369, 0.5, 0.4019], ["Ti", "1a", 0.5342, 0, 0.9289], ["Ni", "1a", 0.3214, 0, 0.2805], ["Ni", "1a", 0.9055, 0, 0.6363], ["Ni", "1b", 0.134, 0.5, 0.7683], ["Ni", "1b", 0.7313, 0.5, 0.1179], ["Sb", "1a", 0.291, 0, 0.6153], ["Sb", "1a", 0.7115, 0, 0.3183], ["Sb", "1b", 0.3136, 0.5, 0.0903], ["Sb", "1b", 0.7492, 0.5, 0.7687]], "relaxed_in": "r²SCAN", "starting_structure": "a calculated one from the Open Quantum Materials Database"}, "values": {"magnetic_order": "antiferromagnetic", "kind_of_order_is_decided_in_this_method": false, "net_moment_μB_per_formula_unit": 0.0, "site_moments_μB": {"Zr1": [0.06, -0.06], "Ti": [0.37, -0.37], "Ni1": [0.03, -0.03], "Ni4": [0.09, -0.09]}, "with_spin_orbit": {"sizes_of_spin_moments_μB": {"Ti": 0.39}}, "without_it_on_the_same_k_points": {"sizes_of_spin_moments_μB": {"Ti": 0.39}}, "list_of_orders": [{"order": "the ground state's order (spins opposed in none of the Ti–Ti pairs at 4.11 Å, none at 6.66 Å and all at 7.36 Å)", "energy_meV_per_magnetic_atom": -2.5}, {"order": "parallel spins", "energy_meV_per_magnetic_atom": 0}, {"order": "spins opposed in all of the Ti–Ti pairs at 4.11 Å, none at 6.66 Å and none at 7.36 Å", "energy_meV_per_magnetic_atom": 1.0}, {"order": "spins opposed in none of the Ti–Ti pairs at 4.11 Å, all at 6.66 Å and none at 7.36 Å", "energy_meV_per_magnetic_atom": 2.2}]}, "ground_state": {"method": "r²SCAN", "program": "dft", "energy_above_hull_meV_per_atom": 134}, "notes_on_the_results": {"notes": ["By their coarse meshes of k-points, the list's energies can be several meV off.", "The magnetic order is undecided, since the lowest states are too close to rank with confidence. One of them has a net moment of 0.6 μB per formula unit, and the values are for another. Spins are parallel out to 6.66 Å, and opposed in all of the Ti–Ti pairs at 7.36 Å and in none at 7.83 Å. The spins form alternating (001) layers, 7.3 Å apart. DFT often gives a metal weak moments that the real one lacks, so this one's may not be real.", "This is the lowest state found from ten collinear starts. The list's distances and energies, per Ti, are from rougher runs with fewer k-points, on the structure relaxed from parallel spins. With the full k-points, and relaxed only where that promised a gain, this state lies 2.7 meV per Ti below parallel spins. Relaxing this order promised next to no gain, so its structure is the one to which the parallel start relaxed. The list leaves out further states, from +3.9 up."]}}